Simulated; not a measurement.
{"formula": "MgNi2F6", "space_group": "P-31m", "property": "band gap and magnetic moments under pressure", "method": {"name": "r²SCAN+U (U = 2.4 eV on Ni), from cells of slightly less and more volume with the shape and atoms relaxed, at 0 K", "program": "dft", "known_error": "In our tests of r²SCAN on nine mostly stiff crystals without moments, the gap's dE/d ln V was on average 1.0 eV from the measured one and its dE/dP 7 meV per GPa, though a soft crystal's error per GPa can be many times that, and those tests say nothing of a magnet's slopes."}, "notes": ["The remaining notes are on the crystal's structure and ground state.", "In our tests on five chlorides and bromides, the gap in r²SCAN with a U was up to 1.5 eV too narrow. We have tested no fluoride, whose gap may be several eV too narrow.", "r²SCAN+U can choose the wrong magnetic order, or give one to a crystal that really has none."], "caution": "Some of these results are doubtful; see the notes after them.", "values": {"gap_slope_with_pressure_meV_per_GPa": 7.1, "gap_slope_with_log_volume_eV": -0.76, "least_direct_gap_slope_with_log_volume_eV": -0.77, "log_moment_slope_with_log_volume": 0.0, "hydrostatic_bulk_modulus_GPa": 107}, "structure": {"cell": {"a": 5.041, "c": 4.436}, "sites": [["Mg", "1a", 0, 0, 0], ["Ni", "2d", "1/3", "2/3", 0.5], ["F", "6k", 0.3305, 0, 0.2554]], "relaxed_in": "r²SCAN+U (U = 2.4 eV on Ni)", "starting_structure": "a calculated one from the Alexandria database"}, "ground_state": {"method": "r²SCAN+U", "program": "dft", "energy_above_hull_meV_per_atom": 28, "band_gap_eV": 5.29, "magnetic_order": "antiferromagnetic", "kind_of_order_is_decided_in_this_method": false}, "notes_on_the_results": {"notes": ["With 2% less and more volume (steps of 0.02 in ln V), and the shape and atoms relaxed, in the same magnetic order, the pressure changes by +2.24 and −2.06 GPa, which is a bulk modulus of 107 GPa. Each 1% of volume changes a by 0.25% and c by 0.51%.", "The r²SCAN+U gap changes by +15 meV when squeezed and by −15 meV when stretched, so dE/d ln V is −0.76 eV and dE/dP is 7.1 meV per GPa.", "The least direct gap changes by +15 meV when squeezed and by −16 meV when stretched, so its dE/d ln V is −0.77 eV and its dE/dP is 7.2 meV per GPa.", "The integral of the spin density's size, which is 0.45 μB per atom, changes by 0.00% when squeezed and by −0.01% when stretched, so d ln m/d ln V is 0.00.", "A slope of under 1 eV in the volume is within the method's error, so even its sign is unsure.", "The remaining notes are on the crystal's structure and ground state.", "The magnetic order is undecided, since the lowest states are too close to rank with confidence.", "The gap depends on the order: in r²SCAN+U and on the same k-points, another state, with a net moment of 4.0 μB per formula unit, has a gap that is 0.15 eV narrower."]}, "run_times": {"this_property": ["r²SCAN+U relaxation in a fixed cell, 5 runs (18 atoms, 320 k-points, spin-polarised): from 13 s (1 step) to 19 s (3 steps) on 16 vCPUs (AMD EPYC), summing to 80 s.", "r²SCAN+U single point with band energies, 3 runs (18 atoms, 320 k-points, bands at 26 k-points, spin-polarised): 14 to 15 s each on 16 vCPUs (AMD EPYC), summing to 44 s.", "Together these used 33 vCPU-minutes."]}}